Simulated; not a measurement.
{"formula": "Mg3(TeO3)2Cl2", "space_group": "C2/m", "property": "one free layer's structure and bands, and the energy to peel it off the crystal", "method": {"name": "r²SCAN+rVV10, with HSE06 for the gap that is marked so", "program": "dft", "known_error": "In our tests its exfoliation energies lay within the wide scatter of measurements for three crystals and 35% under the one measurement for a fourth, the gaps of 11 monolayers were on average a fifth narrower than tunnelling spectra give on a substrate (which itself narrows them), and the ionisation energies of three dichalcogenides were within 0.15 eV of the usual values on a substrate, so that with the narrow gaps their affinities came out 0.4 to 0.6 eV too large, while wide-gap BN's ionisation energy was 1.5 eV too small. Those tests were all without HSE06."}, "notes": ["Here k is in the reciprocal vectors of the layer's cell.", "The layer's other figures leave out spin–orbit coupling.", "The shortest contact between the crystal's layers is Te–Cl.", "The layer was relaxed with about 14 Å of vacuum between its images, keeping its symmetry, and wasn't tested for distortions or unstable vibrations. Its cell is converged to about 0.3% by its stress, with any steps made between relaxations in fixed cells.", "The space group and the ground state are the bulk crystal's, as are the sizes of the errors in the later notes, though their warnings about the method hold for the layer too.", "The remaining notes are on the crystal's structure and ground state.", "The gap in r²SCAN+rVV10 is typically 20 to 30% too narrow, by our tests."], "caution": "Some of these results are doubtful; see the notes after them.", "structure": {"free_layer": {"layer_group_in_its_standard_setting": "c2/m11", "cell": {"a": 5.7, "b": 5.7, "gamma": 110.29}, "columns": ["element", "x", "y", "height_Å"], "atoms": [["Mg", 0.3823, 0.6177, -1.027], ["Mg", 0.0, 0.0, 0.0], ["Mg", 0.6177, 0.3823, 1.027], ["Te", 0.7661, 0.2339, -2.02], ["Te", 0.2339, 0.7661, 2.02], ["Cl", 0.1605, 0.8395, -2.348], ["Cl", 0.8395, 0.1605, 2.348], ["O", 0.0661, 0.3234, -1.056], ["O", 0.6766, 0.9339, -1.056], ["O", 0.5997, 0.4003, -1.004], ["O", 0.4003, 0.5997, 1.004], ["O", 0.3234, 0.0661, 1.056], ["O", 0.9339, 0.6766, 1.056]], "relaxed_in": "r²SCAN+rVV10"}, "bulk_crystal": {"cell": {"a": 9.443, "b": 6.505, "c": 7.734, "beta": 110.98}, "sites": [["Mg", "2a", 0, 0, 0], ["Mg", "4i", 0.4324, 0, 0.1503], ["Te", "4i", 0.1543, 0, 0.7245], ["Cl", "4i", 0.2683, 0, 0.3377], ["O", "4i", 0.3592, 0, 0.8679], ["O", "8j", 0.0837, 0.1947, 0.854]], "relaxed_in": "r²SCAN+rVV10", "starting_structure": "a calculated one, made by putting other elements into a structure from the Materials Project or the Crystallography Open Database and relaxing it with the learned potential PET-OMat"}}, "values": {"exfoliation_energy_meV_per_Å2": 14.9, "exfoliation_energy_meV_per_atom": 35, "layer_band_gap_eV": 4.57, "layer_gap_is_direct": null, "layer_least_direct_gap_eV": 4.58, "layer_least_direct_gap_at": "a point near k = (0.18, 0.18)", "layer_band_gap_hse06_eV": 5.47, "layer_band_gap_with_spin_orbit_eV": 4.53, "layer_ionisation_energy_eV": 6.85, "layer_electron_affinity_eV": 2.28, "layer_magnetic_order": "none", "layer_thickness_between_outermost_nuclei_Å": 4.7, "layer_strain_when_freed_percent": {"least": -0.9, "greatest": 0.1}, "layer_spacing_in_the_crystal_Å": 7.22, "shortest_contact_between_layers_Å": 3.52}, "ground_state": {"method": "r²SCAN+rVV10", "program": "dft", "energy_above_hull_meV_per_atom": 39, "magnetic_order": "none"}, "notes_on_the_results": {"notes": ["The layer's gap comes out indirect, with its valence top at a point near k = (0.16, 0.04) and its conduction bottom at a point near k = (0.18, 0.18), but by under 0.1 eV, too little for the method to settle.", "In HSE06, by the DFT code, at the same positions and without spin–orbit coupling, the layer's gap is 5.47 eV, direct or nearly so. The crystal's gap in HSE06 is 4.81 eV.", "In the DFT code's r²SCAN+rVV10, the layer's gap is 4.53 eV with spin–orbit coupling and 4.57 eV without."]}, "run_times": {"this_property": ["r²SCAN+rVV10 single point, 39 runs (13 atoms): from 10 s (16 k-points, cell with vacuum) to 16 s (4×4×4 k-mesh) on 4 vCPUs (Intel Xeon), summing to 8.3 min.", "r²SCAN+rVV10 single point, 9 runs (13 atoms, 4×4×4 k-mesh): 4 to 9 s each on 16 vCPUs, summing to 53 s.", "r²SCAN+rVV10 relaxation in a fixed cell, 4 runs (13 atoms, 16 k-points, cell with vacuum): from 5 s to 7 s (both of those: 5 steps) on 16 vCPUs (AMD EPYC), summing to 24 s.", "r²SCAN+rVV10 single point with band energies, 4 runs (13 atoms, 16 k-points, cell with vacuum): from 5 s (bands at 28 k-points) to 23 s (bands at 50 k-points) on 16 vCPUs, summing to 42 s.", "HSE06 single point with band energies, 2 runs (13 atoms): 11 s (12 k-points, bands at 2 k-points, cell with vacuum) and 11 s (30 k-points, bands at 3 k-points) on 16 vCPUs (AMD EPYC).", "r²SCAN+rVV10+SOC single point with band energies (13 atoms, 15 k-points, bands at 12 k-points): 7 s on 16 vCPUs (AMD EPYC).", "Together these used 73 vCPU-minutes."]}}